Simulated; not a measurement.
{"formula": "Li7PuO6", "space_group": "R3", "property": "refractive index and optical absorption", "method": {"name": "r²SCAN by independent particles, moved to HSE06's gap, without excitons, local fields, phonons or spin–orbit coupling", "program": "dft", "known_error": "We have no test on magnets, and in our tests on 54 other crystals with direct gaps over 1.2 eV, it missed the refractive index measured below the gap by 3% on average."}, "notes": ["Spin–orbit coupling, which is left out, splits a partly filled f shell, and may change the gap and this spectrum markedly.", "The onsets share the error of HSE06's gap. We have no test on such magnets, and in our tests on four magnetic dioxides of actinides HSE06 missed the measured gap by 0.3 eV on average.", "Coordinates of k are in the reciprocal axes of the conventional cell.", "The remaining notes are on the crystal's structure and ground state.", "A partly filled 5f shell has several states in r²SCAN, and a calculation can end in one that is up to 0.1 eV per atom above the lowest, with another gap and another ranking of the magnetic orders.", "r²SCAN puts the filled 5f levels of plutonium too high and the empty ones too low, so the real gap may be much wider than r²SCAN's, as it was by 1.5 to 2 eV in our tests of three dioxides.", "r²SCAN can choose the wrong magnetic order, or give one to a crystal that really has none."], "caution": "Some of these results are doubtful; see the notes after them.", "structure": {"cell": {"a": 5.618, "c": 15.387}, "sites": [["Li", "3a", 0, 0, 0], ["Li", "9b", 0.0039, 0.6171, 0.4715], ["Li", "9b", 0.0128, 0.2869, 0.5665], ["Pu", "3a", 0, 0, 0.3538], ["O", "9b", 0.0427, 0.3649, 0.1062], ["O", "9b", 0.0452, 0.7033, 0.9347]], "relaxed_in": "r²SCAN", "starting_structure": "a calculated one from the Open Quantum Materials Database"}, "values": {"refractive_index_at_long_wavelengths": 1.82, "electronic_permittivity": 3.32, "refractive_index_at_589_nm": 1.86, "refractive_index_at_589_nm_by_polarisation": {"across c": 1.84, "along c": 1.91}, "birefringence_at_long_wavelengths": 0.064, "birefringence_at_589_nm": 0.071, "abbe_number": 29, "onset_of_direct_absorption_at_1_per_μm_eV": 3.75, "onset_above_band_gap_eV": 0.69, "onset_of_direct_absorption_at_10_per_μm_eV": 5.27, "direct_absorption_at_589_nm_per_μm": 0, "efficiency_of_an_ideal_solar_cell_0.5_μm_thick_by_direct_absorption_percent": 1.4}, "ground_state": {"method": "r²SCAN", "program": "dft", "energy_above_hull_meV_per_atom": 28, "magnetic_order": "ferromagnetic", "kind_of_order_is_decided_in_this_method": false}, "notes_on_the_results": {"notes": ["Every transition is moved up by 1.76 eV, which makes the least direct gap 3.07 eV, as in HSE06. That is also its band gap, to within 0.02 eV.", "The transition across r²SCAN's least direct gap, at the zone-boundary point k = (0.5, 0, 0.5), is forbidden or nearly so: its Kane energy 2|p|²/m is under 0.01 eV. No transition at that point up to 3.0 eV higher has a mean Kane energy of 1 eV.", "Direct absorption that is under 1 per μm, but can still matter in a thick piece, begins at the least direct gap of 3.07 eV.", "Some polarisation reaches 1 per μm at 3.11 eV, and each has done so by 3.72 eV. But they don't all reach it at once until 3.88 eV. By axis, it is first reached at 3.16 eV across c and 3.72 eV along c.", "Up to 10 eV, the mean ε₂, smoothed by 0.1 eV, has 5 peaks, of which the lowest in energy and the most prominent are 0.32 at 4.1 eV, 3.5 at 6.6 eV, 3.5 at 7.2 eV and 3.1 at 8.4 eV.", "Sunlight (AM1.5G) offers 1.6 mA/cm² above the band gap of 3.06 eV, of which a film 500 nm thick on a mirror, with no reflection at its front, absorbs 0.5. With only the radiative loss of a perfect absorber with that gap, a film's efficiency would be 1.4%. That is as uncertain as the absorption near the edge.", "The shift exceeds the gap that it corrects, so the strength of the absorption near the edge is uncertain. Where that absorption is strong, the index is uncertain too, even at long wavelengths. In a magnet one shift for all transitions is crude, and those within an ion's own shell, which colour many such crystals, are missing. Its magnetic order, with its orbitals, has less symmetry than the given structure, and so adds to any difference between polarisations. Domains, or warmth, would average that part out. With Pu, spin–orbit coupling could lower the edge by anything from almost nothing to about 1.2 eV, and no value from this spectrum is corrected for that. If p, d or f levels of Pu form a band edge, spin–orbit coupling mixes them, which can brighten a weak or forbidden transition, though not one that parity forbids, and can shrink the spread between polarisations. r²SCAN misplaces the f levels of Pu, so the transitions from or to them are unreliable.", "The order of its spins splits polarisations that the given structure makes alike, so the spread of the onsets is unsure, and the birefringence may owe something to that order.", "The remaining notes are on the crystal's structure and ground state.", "The ground state's moments on plutonium are the spins alone, without the orbital moments that spin–orbit coupling brings. The real moments on plutonium, and their order, may be quite different, or they may vanish.", "The magnetic order is undecided, since the lowest states are too close to rank with confidence."]}, "run_times": {"this_property": ["HSE06 single point with band energies, 2 runs (14 atoms, 60 k-points, bands at 7 k-points, spin-polarised): 14 to 21 min each on 16 vCPUs.", "PBEsol+U single point, 2 runs (14 atoms, 3×3×3 k-mesh, spin-polarised): 15 to 48 s each on 4 vCPUs (AMD EPYC).", "PBEsol+U search for the lowest filling of the orbitals (14 atoms, 3×3×3 k-mesh, spin-polarised, light settings): 41 s on 4 vCPUs (AMD EPYC).", "HSE06 single point with band energies, with its SCF unconverged (14 atoms, 60 k-points, bands at 7 k-points, spin-polarised): 54 s on 16 vCPUs (AMD EPYC).", "r²SCAN single point with independent-particle optics, 2 runs (14 atoms, 294 k-points, spin-polarised): 3.9 min (1 k-point for the optics, 30 empty bands) and 7.7 min (47 empty bands, k·p interpolation between the k-points) on 16 vCPUs (AMD EPYC).", "Together these used 13 vCPU-hours."]}}